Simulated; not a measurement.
{"formula": "Ba6Ga5O", "space_group": "R-3c", "property": "relaxed structure and formation energy", "method": {"name": "r²SCAN", "program": "dft", "known_error": "On alloys and other crystals with few anions or none in our tests, it missed measured formation enthalpies by 0.05 eV per atom and volumes by 1.5% on average. Its competing phases and elements may have used one too. Put on one zero, their energies agreed within 0.13 meV per atom in nine of ten, but about one magnetic run in fifty ended in another state."}, "notes": ["A learned potential took the relaxation's first steps, and DFT finished it. No distortion of lower symmetry was looked for, except any that an order of spins or orbitals brings, so the crystal may be unstable against one.", "The hull is built from a list of measured and predicted phases of these elements, in the same method. Most of those were relaxed by a learned potential and then loosely by DFT, which in a few left the potential's cell as it was.", "The states at the Fermi level are averaged over about 0.1 eV.", "A label such as Ga1 counts that element's sites, in the structure's order.", "The formation energy is relative to bcc Ba, α-Ga and O₂ molecules.", "Our list of phases has no other structure of this formula, so none was compared."], "caution": "Some of these results are doubtful; see the notes after them.", "values": {"formation_energy_eV_per_atom": -0.877, "energy_above_hull_meV_per_atom": 0, "cohesive_energy_eV_per_atom": 3.32, "band_gap_eV": 0.0, "states_at_fermi_level_per_eV_per_atom": 0.4, "unenhanced_sommerfeld_coefficient_mJ_per_K2_per_mol_of_atoms": 0.94, "density_g_per_cm3": 5.29, "volume_Å3_per_atom": 31.09, "magnetic_order": "ferromagnetic", "kind_of_order_is_decided_in_this_method": false, "net_moment_μB_per_formula_unit": 0.93, "dimensions_of_bonding": 3, "is_polar": false, "nearest_neighbours_Å": {"Ga–Ga": 2.72, "Ba–O": 2.76}, "neighbours": {"Ba": "1 O at 2.76 Å and 4 Ga at 3.43 to 3.56 Å", "Ga1": "3 Ga at 2.72 Å and 3 Ba at 3.43 Å", "Ga2": "4 Ga (2 at 2.72 and 2 at 2.73 Å) and 6 Ba (2 at 3.47, 2 at 3.52 and 2 at 3.56 Å)", "O": "6 Ba at 2.76 Å [OBa₆ octahedron]"}, "shortest_distances_of_other_pairs_Å": {"Ba–Ba": 3.83}, "lowest_mixture_of_other_formulas": [{"formula": "Ba8Ga7", "space_group": "P2_13", "share_of_atoms": 0.481, "formation_energy_eV_per_atom": -0.468, "structure_is_from": "the Materials Project"}, {"formula": "Ba5Ga6", "space_group": "P6_3/mcm", "share_of_atoms": 0.353, "formation_energy_eV_per_atom": -0.515, "structure_is_from": "the Materials Project"}, {"formula": "BaO", "space_group": "Fm-3m", "share_of_atoms": 0.167, "formation_energy_eV_per_atom": -2.759, "structure_is_from": "the Materials Project"}], "energy_above_that_mixture_meV_per_atom": -11}, "structure": {"cell": {"a": 7.883, "c": 41.599}, "sites": [["Ba", "36f", 0.0068, 0.4371, 0.2035], ["Ga", "12c", 0, 0, 0.1969], ["Ga", "18e", 0.7999, 0, 0.25], ["O", "6b", 0, 0, 0]], "relaxed_in": "r²SCAN", "before_relaxation": {"source": "a guess, made by putting other elements into another crystal's structure, and relaxing or resizing it with learned potentials", "space_group": "R-3c", "cell": {"a": 7.845, "c": 41.809}, "sites": [["Ba", "36f", 0.0057, 0.4389, 0.2033], ["Ga", "12c", 0, 0, 0.1965], ["Ga", "18e", 0.7997, 0, 0.25], ["O", "6b", 0, 0, 0]]}}, "notes_on_the_results": {"notes": ["The relaxed crystal is itself among the listed phases, one built by analogy with a form of Ba₆Ga₅N.", "The magnetic order is undecided, since no order with opposed spins was tried. DFT often gives a metal weak moments that the real one lacks, so this one's may not be real."]}, "run_times": {"relaxation_and_ground_state": ["The learned potential PET-MAD, first guess at the structure, which DFT may not use (24 atoms): 12 s on 4 vCPUs (Intel Xeon).", "r²SCAN single point, 2 runs (24 atoms): 21 s (49 k-points, light settings) and 34 s (16 k-points, spin-polarised) on 4 vCPUs (AMD EPYC).", "r²SCAN single point, 4 runs (24 atoms): from 13 s (49 k-points, spin-polarised, light settings) to 63 s (196 k-points, spin-polarised) on 16 vCPUs (AMD EPYC), summing to 1.9 min.", "r²SCAN relaxation, 2 runs (24 atoms, 64 k-points): 16 s (4 steps) and 30 s (spin-polarised, 5 steps) on 16 vCPUs (AMD EPYC).", "r²SCAN single point with band energies (24 atoms, 196 k-points, bands at 56 k-points, spin-polarised): 75 s on 16 vCPUs (AMD EPYC).", "Together these used 67 vCPU-minutes."]}}